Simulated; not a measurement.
{"formula": "Ca2RhN2", "space_group": "I4/mmm", "property": "magnetic moments under pressure", "method": {"name": "r²SCAN, from cells of slightly less and more volume with the shape and atoms relaxed, at 0 K", "program": "dft", "known_error": "In our tests of r²SCAN on three strongly magnetic metals, the net moment's fall with pressure was within 12% of the measured one in two of them, but three times too small in YFe₂, and in 29 crystals whose d ln m/d ln V was 1 or more, another meta-GGA found no magnetic order in half, and typically differed by a factor of two in the rest."}, "notes": ["The remaining notes are on the crystal's structure and ground state.", "r²SCAN can give a metal moments that are too large, or that the real one lacks, and can choose the wrong order."], "caution": "The crystal's structure or ground state is in some doubt; see the notes after the results.", "structure": {"cell": {"a": 3.581, "c": 12.352}, "sites": [["Ca", "4e", 0, 0, 0.3491], ["Rh", "2a", 0, 0, 0], ["N", "4e", 0, 0, 0.1507]], "relaxed_in": "r²SCAN", "starting_structure": "a calculated one, made by putting other elements into a structure from the Materials Project or the Crystallography Open Database and relaxing it with the learned potential PET-OMat"}, "values": {"log_moment_slope_with_log_volume": -0.51, "hydrostatic_bulk_modulus_GPa": 89.3}, "ground_state": {"method": "r²SCAN", "program": "dft", "energy_above_hull_meV_per_atom": 55, "magnetic_order": "antiferromagnetic"}, "notes_on_the_results": {"notes": ["With 2% less and more volume (steps of 0.02 in ln V), and the shape and atoms relaxed, in the same magnetic order, the pressure changes by +1.86 and −1.71 GPa, which is a bulk modulus of 89.3 GPa. Each 1% of volume changes a by 0.42% and c by 0.17%.", "The integral of the spin density's size, which is 0.21 μB per atom, changes by +1.22% when squeezed and by −0.81% when stretched, so d ln m/d ln V is −0.51.", "The remaining notes are on the crystal's structure and ground state.", "The Rh ions lie on a symmetry axis and, by a rough count from the net moment, may have their d level partly filled. Uniform strains that split it led to no clearly lower state, but no run started from a Jahn–Teller distortion that alternates from ion to ion. So r²SCAN could have missed a gap that needs such a distortion, or an order of the orbitals or charges.", "The ground state leaves out spin–orbit coupling, which is strong on Rh, and can change or remove the moments, and with them the order and any gap."]}, "run_times": {"this_property": ["r²SCAN relaxation in a fixed cell, 5 runs (10 atoms, 588 k-points, spin-polarised): from 9 s (1 step) to 18 s (3 steps) on 16 vCPUs (AMD EPYC), summing to 70 s."]}}